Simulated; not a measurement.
{"formula": "RbBaAg2Te4", "space_group": "I4mm", "property": "relaxed structure and formation energy", "method": {"name": "r²SCAN+rVV10", "program": "dft", "known_error": "On compounds with a large volume per atom in our tests, it missed measured formation enthalpies by 0.06 eV per atom and volumes by 1.7% on average. Its competing phases and elements may have used any of our builds. Put on one zero, their energies agreed within 0.13 meV per atom in nine of ten, but about one magnetic run in fifty ended in another state."}, "notes": ["A learned potential took the relaxation's first steps, and DFT finished it. No distortion of lower symmetry was looked for, except any that an order of spins or orbitals brings, so the crystal may be unstable against one.", "The values with spin–orbit coupling rest on a further run, with no atom moved. All the others leave it out.", "The hull is built from a list of measured and predicted phases of these elements, in the same method. Most of those were relaxed by a learned potential and then loosely by DFT, which in a few left the potential's cell as it was.", "In our tests the cohesive energies of 22 transition metals missed by 0.4 eV per atom on average, and a compound carries its elements' errors in proportion.", "The states at the Fermi level are averaged over about 0.1 eV.", "A label such as Te1 counts that element's sites, in the structure's order.", "The formation energy is relative to bcc Rb, fcc Ag, bcc Ba and trigonal Te.", "Our list of phases has no other structure of this formula, so none was compared."], "values": {"formation_energy_eV_per_atom": -0.866, "energy_above_hull_meV_per_atom": 0, "cohesive_energy_eV_per_atom": 3.29, "band_gap_eV": 0.0, "states_at_fermi_level_per_eV_per_atom": 0.25, "unenhanced_sommerfeld_coefficient_mJ_per_K2_per_mol_of_atoms": 0.58, "density_g_per_cm3": 6.21, "volume_Å3_per_atom": 31.74, "magnetic_order": "none", "formation_energy_with_spin_orbit_eV_per_atom": -0.863, "band_gap_with_spin_orbit_eV": 0.0, "states_at_fermi_level_with_spin_orbit_per_eV_per_atom": 0.18, "dimensions_of_bonding": 3, "is_polar": true, "nearest_neighbours_Å": {"Ag–Te": 2.82, "Te–Te": 3.21, "Ba–Te": 3.46, "Rb–Te": 3.61}, "neighbours": {"Rb": "8 Te (4 at 3.61 and 4 at 3.79 Å)", "Ag": "4 Te (2 at 2.82 and 2 at 2.95 Å) and 4 Ag at 3.21 Å [AgTe₄ tetrahedron, angles 101 to 112°]", "Ba": "8 Te (4 at 3.46 and 4 at 3.60 Å)", "Te1": "4 Ag at 2.95 Å and 4 Ba at 3.46 Å", "Te2": "4 Ag at 2.82 Å and 4 Rb at 3.61 Å", "Te3": "4 Te at 3.21 Å, 2 Ba at 3.60 Å and 2 Rb at 3.79 Å"}, "shortest_distances_of_other_pairs_Å": {"Ag–Ba": 3.89}, "lowest_mixture_of_other_formulas": [{"formula": "Ba3Ag2Te6", "space_group": "Imm2", "share_of_atoms": 0.458, "formation_energy_eV_per_atom": -1.217, "structure_is_from": "our own calculations"}, {"formula": "RbAg3Te2", "space_group": "C2/m", "share_of_atoms": 0.333, "formation_energy_eV_per_atom": -0.451, "structure_is_from": "the Materials Project"}, {"formula": "Rb2Te5", "space_group": "C2/m", "share_of_atoms": 0.121, "formation_energy_eV_per_atom": -0.642, "structure_is_from": "the Materials Project"}, {"formula": "Rb2Te3", "space_group": "Pnma", "share_of_atoms": 0.087, "formation_energy_eV_per_atom": -0.872, "structure_is_from": "the Materials Project"}], "energy_above_that_mixture_meV_per_atom": -4}, "structure": {"cell": {"a": 4.543, "c": 24.607}, "sites": [["Rb", "2a", 0, 0, 0], ["Ag", "4b", 0, 0.5, 0.1351], ["Ba", "2a", 0, 0, 0.7635], ["Te", "2a", 0, 0, 0.2114], ["Te", "2a", 0, 0, 0.5671], ["Te", "4b", 0, 0.5, 0.3768]], "relaxed_in": "r²SCAN+rVV10", "before_relaxation": {"source": "a calculated one, made by putting other elements into a structure from the Materials Project or the Crystallography Open Database and relaxing it with the learned potential PET-OMat", "space_group": "I4mm", "cell": {"a": 4.623, "c": 24.954}, "sites": [["Rb", "2a", 0, 0, 0], ["Ag", "4b", 0, 0.5, 0.1366], ["Ba", "2a", 0, 0, 0.7643], ["Te", "2a", 0, 0, 0.2119], ["Te", "2a", 0, 0, 0.5695], ["Te", "4b", 0, 0.5, 0.3757]]}}, "notes_on_the_results": {"notes": ["Through its 4 Te, Ag shares edges with 4 Ag and 2 Ba, and corners with 4 Ag (Ag–Te–Ag 101 to 107°) and 4 Ba. Through its 8 Te, Ba shares faces with 4 Ba, edges with 4 Ag, and corners with 8 Ag and 4 Ba. That count leaves out Rb.", "The relaxed crystal is itself among the listed phases, one built by analogy with a form of KBaAg₂Te₄.", "No lower state came from starting with parallel spins."]}, "run_times": {"relaxation_and_ground_state": ["r²SCAN+rVV10 single point, 5 runs (8 atoms): from 15 s (128 k-points, spin-polarised, light settings) to 56 s (49 k-points, spin-polarised) on 4 vCPUs, summing to 2.9 min.", "r²SCAN+rVV10 relaxation (8 atoms, 144 k-points, 6 steps): 27 s on 4 vCPUs (Intel Xeon 6975P-C).", "r²SCAN+rVV10 single point with band energies (8 atoms, 243 k-points, bands at 87 k-points): 30 s on 4 vCPUs (Intel Xeon 6975P-C).", "r²SCAN+rVV10 single point with density of states (8 atoms, 147 k-points, 1,176-point k-mesh for the density of states): 48 s on 4 vCPUs (Intel Xeon 6975P-C).", "r²SCAN+rVV10+SOC single point with density of states (8 atoms, 147 k-points, 1,176-point k-mesh for the density of states): 69 s on 16 vCPUs (Intel Xeon).", "Together these used 37 vCPU-minutes."]}}